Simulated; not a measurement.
{"formula": "BaSrPd2Tl4", "space_group": "Amm2", "property": "Bader charges", "method": {"name": "r²SCAN, with Bader's analysis of the density", "program": "our DFT code", "known_error": "In our tests on over 100 crystals, our DFT code's and VASP's mean charges of an element differed by 0.01 e in the median, and by about 0.3 e at most, in perchlorates, where our DFT code's match a calculation with all the electrons."}, "notes": ["Sites are numbered by element in the order of the structure's list, and are given only where an element's atoms differ by 0.05 e or more.", "A Bader charge is not an oxidation state: in a salt it's usually smaller, and in an alloy it also counts how the atoms share the space.", "Our own script averages the atoms' charges, and gives any maximum of the density on a bond between two like atoms of a non-metal or metalloid to those atoms.", "Electrons between the atoms, as in an electride, count as an atom's unless the density has a maximum there.", "The values leave out spin–orbit coupling."], "values": {"mean_charges_e": {"Ba": 1.22, "Sr": 1.38, "Pd": -0.72, "Tl": -0.29}, "charges_of_unlike_sites_e": {"Pd1": -0.68, "Pd2": -0.77}, "mean_basin_volumes_Å3": {"Ba": 27.3, "Sr": 20.9, "Pd": 23.6, "Tl": 29.8}}, "structure": {"cell": {"a": 8.3, "b": 4.586, "c": 11.282}, "sites": [["Ba", "2a", 0, 0, 0], ["Sr", "2b", 0.5, 0, 0.1225], ["Pd", "2a", 0, 0, 0.2796], ["Pd", "2b", 0.5, 0, 0.8418], ["Tl", "4c", 0.2023, 0, 0.7119], ["Tl", "4c", 0.3069, 0, 0.4094]], "relaxed_in": "r²SCAN", "starting_structure": "a calculated one from the Open Quantum Materials Database"}, "ground_state": {"method": "r²SCAN", "program": "our DFT code", "energy_above_hull_meV_per_atom": 3, "magnetic_order": "none"}, "run_times": {"this_property": ["Our DFT code, r²SCAN single point with Bader charges (8 atoms, 480 k-points): 54 s on 4 vCPUs (Intel Xeon)."]}}